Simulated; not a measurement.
{"formula": "Rb4SrU3S12", "space_group": "Im-3m", "property": "electric field gradients and quadrupole couplings", "method": {"name": "r²SCAN+rVV10", "program": "dft", "known_error": "In our tests on 74 crystals, 83 quadrupole couplings of various elements lay typically 10% from the measured ones, and within 25% four times in five, though small ones can be far off."}, "notes": ["The gradients are for atoms at rest. Vzz is the tensor's principal value of largest size. A coupling is the size of eQVzz/h, for the isotope's tabulated quadrupole moment Q (Stone, IAEA, INDC(NDS)-0833, 2021). A site's number counts its element's sites in the structure's order.", "Spin–orbit coupling is left out, which can move the gradients at and beside U. In our tests it moved some heavy elements' by next to nothing, and Bi's in Bi₂Se₃ by over half.", "The remaining notes are on the crystal's structure and ground state.", "The ground state's two gaps alone don't show whether spin–orbit coupling has inverted the bands.", "With spin–orbit coupling a gap in r²SCAN+rVV10 is usually too narrow, unless the bands are inverted, so it needn't be nearer the real one than the gap without."], "caution": "The crystal's structure or ground state is in some doubt; see the notes after the results.", "structure": {"cell": {"a": 10.465}, "sites": [["Rb", "8c", 0.25, 0.25, 0.25], ["Sr", "2a", 0, 0, 0], ["U", "6b", 0, 0.5, 0.5], ["S", "12d", 0.25, 0, 0.5], ["S", "12e", 0.269, 0, 0]], "relaxed_in": "r²SCAN+rVV10", "starting_structure": "a calculated one from the Alexandria database"}, "values": {"sites": {"Rb": {"Vzz_1e21_V_per_m2": 0.98, "asymmetry": 0.0, "Vzz_axis": "along ⟨111⟩", "isotope": "87Rb", "quadrupole_coupling_size_MHz": 3.15, "highest_NQR_line_MHz": 1.57}, "Sr": {"Vzz_1e21_V_per_m2": 0.0}, "U": {"Vzz_1e21_V_per_m2": null}, "S1": {"Vzz_1e21_V_per_m2": 0.54, "asymmetry": 0.0, "isotope": "33S", "quadrupole_coupling_size_MHz": 0.905, "highest_NQR_line_MHz": 0.452}, "S2": {"Vzz_1e21_V_per_m2": -1.64, "asymmetry": 0.0, "isotope": "33S", "quadrupole_coupling_size_MHz": 2.75, "highest_NQR_line_MHz": 1.37}}}, "ground_state": {"method": "r²SCAN+rVV10", "program": "dft", "energy_above_hull_meV_per_atom": 76, "magnetic_order": "none"}, "notes_on_the_results": {"notes": ["In 10²¹ V/m², Vzz comes out as −18.0 (asymmetry 0.00) at U. That isn't given as a value, since the f shell may be partly filled, and this calculation can't be relied on for which of its orbitals are filled.", "Among the atoms of Rb, Vzz lies along 4 different directions.", "The remaining notes are on the crystal's structure and ground state.", "At its size, the gap in r²SCAN+rVV10 is typically 20 to 40% too narrow, by our tests, and can be under half the real one."]}, "run_times": {"this_property": ["r²SCAN+rVV10 single point with electric field gradients (20 atoms, 4×4×4 k-mesh): 40 s on 4 vCPUs (Intel Xeon)."]}}